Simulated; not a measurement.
{"formula": "Pb2As2O7", "space_group": "C2/m", "property": "orbital make-up of the electronic states", "method": {"name": "r²SCAN, with Löwdin's projections of the states", "program": "our DFT code", "known_error": "In our tests on 61 crystals, our DFT code and VASP agreed within 0.05 eV on a centre and 1 point on a share nine times in ten, but another choice of orbitals often changes a share by 10 to 60% of itself, and typically moves a centre by 0.1 eV, or by 0.3 for an early metal's d and 0.7 for a metal's p."}, "notes": ["Our DFT code projects the states on free atoms' orbitals, made orthogonal by Löwdin's method, and our own script averages over energy, so counts and shares are approximate.", "A shell's centre is the mean energy of the middle 80% of its filled states, over all its element's atoms, and its marks are the means around their 10% and 90% points. Its count includes its share of the bonds, so a formally empty shell has one too.", "What a shell has below the lowest energy that is counted, as in the 2s bands of N, O and F, is left out, so its count can be short.", "Energies are from the valence-band top, and states are counted down to −12 eV, or −17 for Pb 6s and As 4s. A shell may have gaps between its marks, so its centre is a mean and needn't be a level. Weight in a distant band can pull a mark far out, and the centre too.", "The shares of the highest filled and the lowest empty state are means over any states that are degenerate with them. Those within 0.3 eV can differ, since a flatter band nearby can outweigh that state.", "The rest of the states lies in shells that aren't named, such as most elements' outer s, or in no orbital, as between the atoms.", "These states are calculated without spin–orbit coupling, which would split Pb 6p.", "The remaining notes are on the crystal's structure and ground state.", "The gap in r²SCAN is typically 20 to 30% too narrow, by our tests.", "With spin–orbit coupling a gap in r²SCAN is usually too narrow, so it needn't be nearer the real one than the gap without."], "structure": {"cell": {"a": 7.386, "b": 10.106, "c": 4.947, "beta": 100.14}, "sites": [["Pb", "4g", 0, 0.3067, 0], ["As", "4i", 0.2237, 0, 0.4277], ["O", "2c", 0, 0, 0.5], ["O", "4i", 0.3654, 0, 0.7342], ["O", "8j", 0.2444, 0.1397, 0.2556]], "relaxed_in": "r²SCAN", "starting_structure": "a calculated one, made by putting other elements into a structure from the Materials Project or the Crystallography Open Database and relaxing it with the learned potential PET-OMat"}, "values": {"filled_shells": {"Pb 6s": {"electrons_per_atom": 1.9, "centre_eV": -5.42, "lower_mark_eV": -8.1, "upper_mark_eV": -0.7}, "Pb 6p": {"electrons_per_atom": 0.8, "centre_eV": -3.84, "lower_mark_eV": -7.0, "upper_mark_eV": -1.9}, "As 4s": {"electrons_per_atom": 0.5, "centre_eV": -9.31, "lower_mark_eV": -11.0, "upper_mark_eV": -6.0}, "As 4p": {"electrons_per_atom": 1.2, "centre_eV": -5.41, "lower_mark_eV": -8.5, "upper_mark_eV": -3.0}, "O 2p": {"electrons_per_atom": 5.0, "centre_eV": -3.15, "lower_mark_eV": -6.9, "upper_mark_eV": -1.3}}, "shares_within_0.3_eV_of_the_valence_band_top_percent": {"O 2p": 70, "Pb 6s": 26, "Pb 6p": 2, "As 4p": 1, "the rest": 2}, "shares_within_0.3_eV_of_the_conduction_band_bottom_percent": {"Pb 6p": 45, "As 4s": 19, "O 2p": 16, "As 4p": 3, "the rest": 17}, "shares_of_the_highest_filled_state_percent": {"O 2p": 71, "Pb 6s": 26, "Pb 6p": 2, "the rest": 1}, "shares_of_the_lowest_empty_state_percent": {"Pb 6p": 40, "As 4s": 22, "O 2p": 16, "As 4p": 2, "the rest": 19}}, "ground_state": {"method": "r²SCAN", "program": "our DFT code", "energy_above_hull_meV_per_atom": 41, "magnetic_order": "none"}, "run_times": {"this_property": ["Our DFT code, r²SCAN single point with density of states (11 atoms, 5×5×5 k-mesh, 1,200-point k-mesh for the density of states): 34 s on 16 vCPUs (Intel Xeon)."]}}